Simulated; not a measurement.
{"title": "Inhibitor's displacement, on α-cristobalite SiO₂(101) with 4.9 single silanols per nm²: first SiMe₃(NMe₂) binds at O–H and loses NMe₂ as HNMe₂; and in this step SiH₂Cl₂ displaces the grafted silyl group, which leaves with Cl", "sort": "inhibitor's displacement", "process": "Steps of this sort occur in area-selective deposition. These molecules and this surface are one of many combinations that were calculated for comparison, and need not be a working process.", "equation": "O–SiMe₃* + SiH₂Cl₂ → O–SiH₂Cl* + SiMe₃Cl", "notation": "A star marks what is bound to the surface. The atoms before a grafted atom count the surface's hydrogens that its ligands have taken, and it may be bonded to more. Me is methyl and NMe₂ is dimethylamido.", "surface": "α-cristobalite SiO₂(101) with 4.9 single silanols per nm², carrying the product of O–H* + SiMe₃(NMe₂) → O–SiMe₃* + HNMe₂. Its Si atom is bonded to one O of the face's own", "molecules": ["SiMe₃(NMe₂), (dimethylamino)trimethylsilane (DMATMS)", "SiH₂Cl₂, dichlorosilane (DCS)"], "series": [{"series": "on α-cristobalite SiO₂(101) with 4.9 single silanols per nm²: first SiMe₃(NMe₂) binds at O–H and loses NMe₂ as HNMe₂; and in this step SiH₂L₂ displaces the grafted silyl group, which leaves with L", "what_changes": "the ligand L", "here": "Cl"}, {"series": "on α-cristobalite SiO₂(101) with 4.9 single silanols per nm²: first SiMe₃(NMe₂) binds at O–H and loses NMe₂ as HNMe₂; and in this step a precursor of Si displaces the grafted silyl group, which leaves with Cl", "what_changes": "the rest of the precursor", "here": "SiH₂Cl₂"}], "method": {"slab": "The slab was cut from the bulk crystal, with two sheets of tetrahedra. Its lowest layers are held at the bulk's places, and their cut bonds are capped with H. Its top was annealed with the learned potential PET-MAD-S 1.6, and r²SCAN+rVV10 then chose among several forms. The cell has r²SCAN+rVV10's own lattice constants. For this record DFT relaxed all but the 40 held atoms of the slab's 124 (Si₃₃C₃H₂₄O₆₄), in a periodic cell of 12.86 by 12.86 Å at 99° (1.63 nm²) that is 25 Å high.", "dft": "Plane-wave PAW DFT in our DFT code, with a cutoff of 540 eV (around which the plane waves fade out), the Γ point alone, Gaussian smearing of 0.01 eV and a dipole correction. Each gas is one molecule in a box, at the same cutoff. Structures were converged on r²SCAN+rVV10's own forces, to 0.03 eV/Å unless a doubt says otherwise, by our optimiser, in which a learned potential only chooses the next point. Each energy is then a single point with a search for lower electronic states, magnetic ones included. The values in HSE06-D3(BJ), rev-vdW-DF2, RPBE and ωB97M-V are such single points on r²SCAN+rVV10's structures, and not those methods' own minima or saddles. RPBE has no dispersion term, so can put a state that dispersion binds, as it does a large adsorbed molecule, far too high.", "search": "Paths were searched with the potential PET-MAD (PET-MAD-S 1.6, learned from r²SCAN without spin), with D3(BJ) added. From 2 choices of reacting atoms it relaxed 223 poses with the bonds half made, tried to climb from 33 of them to saddles, and drove the bonds from 20 other starts, and found 41 paths, repeats included. A second learned potential made 133 further searches for saddles and relaxed 200 poses of the adsorbed gas. 6 of the lowest paths were then tried in DFT. The record gives one that runs downhill from the gas if there is one, and otherwise the lowest, preferring those without side reactions. Each saddle has a negative curvature in DFT, and was followed down on both sides. A lower path, or another reaction altogether, may exist. Any barrier between the gas and the path's start wasn't searched for in DFT.", "clusters": "A value “on a cluster” is the slab's in ωB97M-V, plus the named method's less ωB97M-V's on C3H18Cl2O2Si4, which is cut from each structure around the reacting atoms, with H on its 6 cut bonds. A gas is its own cluster. Those runs are our DFT code's, all-electron and scalar-relativistic, with the functionals in x2c-TZVPPall with added diffuse functions, and with no counterpoise correction. CCSD(T) is on restricted Hartree–Fock orbitals, with a frozen core and frozen natural orbitals, in x2c-TZVPPall, and MP2 adds the step to x2c-QZVPPall with diffuse functions, without extrapolating. Whatever the cluster leaves out, such as most of a molecule's binding by dispersion, stays the hybrid's. As a test of the cut, the change from r²SCAN+rVV10 to ωB97M-V in the barrier differs by 0.00 eV between cluster and slab, or 0% of that value.", "zero_point_terms": "They are harmonic, from the vibrations of 22 atoms at and around the reacting bonds, with all the others held. Each is for r²SCAN+rVV10's own states, and needn't suit a method whose value is between others.", "warnings": "The optimiser's points go through the program's interface for dynamics, which can warn of a trajectory's energy whenever the search jumps to an unrelated structure. A real change of electronic state at a given structure shows against its single point, and is then listed as a doubt."}, "known_errors": ["This sort of step hasn't been checked against measurements. Where 17 of our saddles' energies from the gas were set against experiments, mostly for small molecules on silicon and metals, r²SCAN+rVV10 was off by 0.38 eV on average (70% of their mean size), and too low in 16. On the same structures the error was 0.30 eV (55%) in rev-vdW-DF2, 0.28 eV (51%) in RPBE.", "In 97 random steps of this kind, searched with one potential, a second search with twice the tries found a path more than 0.1 eV lower, or one with no barrier, in 16, where barriers averaged 0.9 eV. Three slower ones hadn't ended, and neither search can find a mechanism that wasn't among its routes.", "On our structures, mostly of non-metals, VASP's single points repeated 133 of r²SCAN+rVV10's barriers to 0.008 eV on average (1% of their mean size), and 159 reaction energies to 0.012 eV (1%). A finer k-mesh moved such values by under 0.01 eV on average (under 1%), and by 0.17 eV at most.", "Energies are electronic ones, extrapolated to no smearing, with no zero-point, thermal or entropy terms and no spin–orbit coupling. They hold for this slab and coverage, and the slab's size wasn't varied for this case."], "doubts": ["Some of these results are doubtful; see the notes after them."], "reacting_bonds": {"site_and_mechanism": "across the silyl group's Si–O bond", "bonds_to_form": ["Si125–O98", "Si112–Cl128"], "bonds_to_break": ["Si112–O98"], "bonds_free_to_break_or_stay": ["Si125–Cl128"]}, "outcome": "One saddle was found on the path.", "values": [{"quantity": "barrier", "definition": "The energy of the saddle less that of the adsorbed complex. The path itself starts 0.10 eV above the latter, and no barrier between those two was calculated.", "eV": {"r²SCAN+rVV10": 2.19, "CCSD(T) on a cluster": 2.43, "HSE06-D3(BJ)": 2.27, "rev-vdW-DF2": 2.14, "RPBE": 2.73, "ωB97M-V": 2.22}, "agreement": "The slab's 4 methods with dispersion span 0.13 eV, or 6% of r²SCAN+rVV10's value.", "zero_point_term_to_add_eV": {"r²SCAN+rVV10": 0.04}}, {"quantity": "saddle's energy from the gas", "definition": "The energy of the saddle less that of the reactants apart. It's negative where the saddle lies below the gas's level.", "eV": {"r²SCAN+rVV10": 1.76, "CCSD(T) on a cluster": 1.97, "HSE06-D3(BJ)": 1.75, "rev-vdW-DF2": 1.74, "RPBE": 2.95, "ωB97M-V": 1.75}, "agreement": "The slab's 4 methods with dispersion agree on the sign, and span 0.02 eV, or 1% of r²SCAN+rVV10's value. RPBE, without dispersion, has the same sign as r²SCAN+rVV10.", "zero_point_term_to_add_eV": {"r²SCAN+rVV10": 0.07}}, {"quantity": "reverse barrier, with further reactions", "definition": "The energy of the saddle less that of the path's end. It isn't that of the equation as written, since other bonds have changed too (in the path's end, O105–Si125 and H109–Cl129 formed, and O105–H109 and Si125–Cl129 parted).", "eV": {"r²SCAN+rVV10": 2.12, "CCSD(T) on a cluster": 2.38, "HSE06-D3(BJ)": 2.1, "rev-vdW-DF2": 2.03, "RPBE": 2.64, "ωB97M-V": 2.12}, "agreement": "The slab's 4 methods with dispersion span 0.09 eV, or 4% of r²SCAN+rVV10's value.", "zero_point_term_to_add_eV": {"r²SCAN+rVV10": 0.11}}, {"quantity": "largest rise", "definition": "Each method's own largest rise from one state to a later one, between the reactants and the products, among the states that it calculated. In r²SCAN+rVV10 it's from the adsorbed complex to the saddle.", "eV": {"r²SCAN+rVV10": 2.19, "CCSD(T) on a cluster": 2.43, "HSE06-D3(BJ)": 2.27, "rev-vdW-DF2": 2.14, "RPBE": 2.95, "ωB97M-V": 2.22}, "agreement": "The slab's 4 methods with dispersion span 0.13 eV, or 6% of r²SCAN+rVV10's value.", "zero_point_term_to_add_eV": {"r²SCAN+rVV10": 0.04}}, {"quantity": "adsorption energy", "definition": "The energy of the adsorbed complex less that of the reactants apart. It's negative where the gas binds, before it reacts. Only places near the reacting sites were searched.", "eV": {"r²SCAN+rVV10": -0.43, "CCSD(T) on a cluster": -0.47, "HSE06-D3(BJ)": -0.53, "rev-vdW-DF2": -0.39, "RPBE": 0.23, "ωB97M-V": -0.47}, "agreement": "The slab's 4 methods with dispersion agree on the sign, and span 0.14 eV, or 33% of r²SCAN+rVV10's value. RPBE, without dispersion, has the opposite sign to r²SCAN+rVV10.", "zero_point_term_to_add_eV": {"r²SCAN+rVV10": 0.03}}, {"quantity": "reaction energy, with further reactions", "definition": "The energy of the products apart less that of the reactants apart. It's negative where the step releases energy. The surface after was relaxed from this path's end, and may not be in its lowest form. It isn't that of the equation as written, since other bonds have changed too (in the surface after the step, O105–Si125 and H109–Cl129 formed, and O105–H109 and Si125–Cl129 parted).", "eV": {"r²SCAN+rVV10": 0.02, "CCSD(T) on a cluster": -0.02, "HSE06-D3(BJ)": 0.1, "rev-vdW-DF2": 0.04, "RPBE": 0.05, "ωB97M-V": 0.03}, "agreement": "The slab's 4 methods with dispersion agree on the sign, and span 0.08 eV.", "zero_point_term_to_add_eV": {"r²SCAN+rVV10": -0.07}}, {"quantity": "reaction energy to the lowest product found", "definition": "The same equation's energy, to the lowest product of a separate search over sites and conformers, which a learned potential proposed and DFT relaxed. No path to that product was calculated. This case's series take this value. Its route or site, before it relaxed: across the silyl group's Si–O bond. In it O98 is bonded to Si125 and Si74; Si125 is bonded to H127, H126, O98 and Cl129.", "eV": {"r²SCAN+rVV10": -0.01, "HSE06-D3(BJ)": 0.0, "rev-vdW-DF2": 0.01, "RPBE": -0.18, "ωB97M-V": 0.0}, "agreement": "The slab's 4 methods with dispersion lie on both sides of zero, and span 0.02 eV."}, {"quantity": "reaction energy before anything leaves, with further reactions", "definition": "The energy of the path's end less that of the reactants apart. It isn't that of the equation as written, since other bonds have changed too (in the path's end, O105–Si125 and H109–Cl129 formed, and O105–H109 and Si125–Cl129 parted).", "eV": {"r²SCAN+rVV10": -0.36, "CCSD(T) on a cluster": -0.42, "HSE06-D3(BJ)": -0.35, "rev-vdW-DF2": -0.29, "RPBE": 0.32, "ωB97M-V": -0.37}, "agreement": "The slab's 4 methods with dispersion agree on the sign, and span 0.08 eV, or 22% of r²SCAN+rVV10's value. RPBE, without dispersion, has the opposite sign to r²SCAN+rVV10.", "zero_point_term_to_add_eV": {"r²SCAN+rVV10": -0.04}}, {"quantity": "desorption energy of what leaves, with further reactions", "definition": "The energy of the products apart less that of the path's end. It includes the surface's relaxation afterwards, and no barrier to it was searched for. It isn't that of the equation as written, since other bonds have changed too (in the surface after the step, O105–Si125 and H109–Cl129 formed, and O105–H109 and Si125–Cl129 parted; in the path's end, O105–Si125 and H109–Cl129 formed, and O105–H109 and Si125–Cl129 parted).", "eV": {"r²SCAN+rVV10": 0.38, "CCSD(T) on a cluster": 0.4, "HSE06-D3(BJ)": 0.45, "rev-vdW-DF2": 0.33, "RPBE": -0.27, "ωB97M-V": 0.4}, "agreement": "The slab's 4 methods with dispersion agree on the sign, and span 0.12 eV, or 32% of r²SCAN+rVV10's value. RPBE, without dispersion, has the opposite sign to r²SCAN+rVV10.", "zero_point_term_to_add_eV": {"r²SCAN+rVV10": -0.03}}], "rate_constants": {"about": "log₁₀ of rates in s⁻¹ over one saddle at one site, by harmonic transition-state theory. Each takes its method's energies, and r²SCAN+rVV10's quantum vibrations of the atoms that the zero-point terms cover, with those under 50 cm⁻¹ raised to that. The spread is that of the methods with dispersion. It isn't the whole error, since tunnelling, other paths, anharmonic motion and the other atoms' entropy are left out. None is given where a barrier is too low for the theory, or from a molecule that the method binds by under 3kT. They haven't been checked against measurements, and aren't rates of growth or etching.", "tables": [{"of": "From the gas over the saddle. It's for a free site and an ideal gas at 1 Torr, and holds while adsorbed molecules mostly desorb again. None is given where they would mostly fill the site.", "rates": [{"celsius": 100, "log10_per_second": {"r²SCAN+rVV10": -25.7, "CCSD(T) on a cluster": -28.5, "HSE06-D3(BJ)": -25.5, "rev-vdW-DF2": -25.5, "RPBE": -41.8, "ωB97M-V": -25.6}, "spread_in_decades": 3.0}, {"celsius": 200, "log10_per_second": {"r²SCAN+rVV10": -20.4, "CCSD(T) on a cluster": -22.6, "HSE06-D3(BJ)": -20.3, "rev-vdW-DF2": -20.2, "RPBE": -33.1, "ωB97M-V": -20.3}, "spread_in_decades": 2.4}, {"celsius": 300, "log10_per_second": {"r²SCAN+rVV10": -17.0, "CCSD(T) on a cluster": -18.8, "HSE06-D3(BJ)": -16.8, "rev-vdW-DF2": -16.8, "RPBE": -27.5, "ωB97M-V": -16.9}, "spread_in_decades": 2.0}, {"celsius": 400, "log10_per_second": {"r²SCAN+rVV10": -14.5, "CCSD(T) on a cluster": -16.1, "HSE06-D3(BJ)": -14.4, "rev-vdW-DF2": -14.4, "RPBE": -23.5, "ωB97M-V": -14.5}, "spread_in_decades": 1.7}]}, {"of": "From the adsorbed complex over the saddle. The molecule can desorb instead, so this doesn't rank gases by how readily they react.", "rates": [{"celsius": 100, "log10_per_second": {"r²SCAN+rVV10": -19.4, "CCSD(T) on a cluster": -22.7, "HSE06-D3(BJ)": -20.6, "rev-vdW-DF2": -18.7, "RPBE": null, "ωB97M-V": -19.9}, "spread_in_decades": 4.0}, {"celsius": 200, "log10_per_second": {"r²SCAN+rVV10": -13.1, "CCSD(T) on a cluster": -15.8, "HSE06-D3(BJ)": -14.1, "rev-vdW-DF2": -12.6, "RPBE": null, "ωB97M-V": -13.5}, "spread_in_decades": 3.2}, {"celsius": 300, "log10_per_second": {"r²SCAN+rVV10": -9.1, "CCSD(T) on a cluster": -11.2, "HSE06-D3(BJ)": -9.8, "rev-vdW-DF2": -8.6, "RPBE": null, "ωB97M-V": -9.3}, "spread_in_decades": 2.6}, {"celsius": 400, "log10_per_second": {"r²SCAN+rVV10": -6.2, "CCSD(T) on a cluster": -8.0, "HSE06-D3(BJ)": -6.8, "rev-vdW-DF2": -5.8, "RPBE": null, "ωB97M-V": -6.4}, "spread_in_decades": 2.2}]}]}, "states": {"about": "All of these are r²SCAN+rVV10's, unless a key names another method. An atom's number is its place in the cell, and a bonded neighbour is any atom within about 1.3 times the sum of the covalent radii, which at a saddle can be a mere contact. Energies count from the surface before the step, with any arriving gas far away. An imaginary wavenumber is from DFT's curvature along a direction that the optimiser's model gave, so its size is a lower limit. Stiff vibrations are the harmonic ones above 1300 cm⁻¹, of the atoms around the reacting bonds alone. A slab's gap and edges are those of the whole thin slab at its k-points, surface states and underside included, so they aren't the material's own. Where a molecule has no bound empty level, its LUMO is a state of its box. The dipole is the whole cell's, and is positive where its positive end is on top.", "in_order": [{"state": "the surface before the step", "is": "a minimum", "lengths_Å": {"Si112–O98": 1.67}, "bonded_neighbours_Å": {"O98": "Si74 1.60, Si112 1.67", "Si112": "O98 1.67, C121 1.86, C117 1.86, C113 1.86"}, "bader_charges_e": {"O98": -1.69, "Si112": 3.05}, "gap_eV": {"r²SCAN+rVV10": 5.97, "HSE06-D3(BJ)": 6.82}, "band_edges_from_the_vacuum_eV": {"r²SCAN+rVV10": {"highest_filled": -7.32, "lowest_empty": -1.35}, "HSE06-D3(BJ)": {"highest_filled": -7.99, "lowest_empty": -1.17}}, "dipole_e_Å": 0.13}, {"state": "the arriving gas", "is": "a molecule of SiH₂Cl₂", "lengths_Å": {"Si125–Cl128": 2.04}, "stiff_vibrations_per_cm": [2266, 2280], "bonded_neighbours_Å": {"Si125": "H126 1.47, H127 1.47, Cl128 2.04, Cl129 2.04", "Cl128": "Si125 2.04"}, "bader_charges_e": {"Si125": 2.91, "Cl128": -0.78}, "homo_lumo_gap_eV": {"r²SCAN+rVV10": 7.38, "HSE06-D3(BJ)": 8.02}}, {"state": "the adsorbed complex", "is": "a minimum off the path, the lowest that was found with the gas whole, which may lie at another site", "energy_eV": -0.43, "lengths_Å": {"Si125–Cl128": 2.07, "Cl128–H108": 2.38, "Si125–O100": 3.3}, "bonded_neighbours_Å": {"O100": "H103 0.97, Si76 1.64", "H108": "O104 0.96", "Si125": "H126 1.47, H127 1.47, Cl129 2.04, Cl128 2.07", "Cl128": "Si125 2.07"}, "bader_charges_e": {"O100": -1.46, "H108": 0.62, "Si125": 2.9, "Cl128": -0.77, "sum over the atoms from the gas": 0.02}, "gap_eV": {"r²SCAN+rVV10": 5.96, "HSE06-D3(BJ)": 6.82}, "dipole_e_Å": 0.16}, {"state": "the path's start", "is": "a minimum", "energy_eV": -0.32, "lengths_Å": {"Si125–O98": 5.74, "Si112–Cl128": 7.04, "Si112–O98": 1.67, "Si125–Cl128": 2.05}}, {"state": "the saddle", "is": "a saddle", "energy_eV": 1.76, "lengths_Å": {"Si125–O98": 1.76, "Si112–Cl128": 2.57, "Si112–O98": 2.46, "Si125–Cl128": 2.15}, "angles_deg": {"Si112–O98–Si125": 97, "Cl128–Si125–O98": 87, "O98–Si112–Cl128": 65, "Si125–Cl128–Si112": 84}, "imaginary_wavenumber_per_cm": 153, "bonded_neighbours_Å": {"O98": "Si74 1.64, Si125 1.76", "Si112": "C117 1.84, C121 1.84, C113 1.86, Cl128 2.57", "Si125": "H126 1.46, H127 1.47, O98 1.76, Cl128 2.15, Cl129 2.39", "Cl128": "Si125 2.15, Si112 2.57"}, "bader_charges_e": {"O98": -1.66, "Si112": 2.84, "Si125": 2.94, "Cl128": -0.74}, "gap_eV": {"r²SCAN+rVV10": 4.93, "HSE06-D3(BJ)": 5.78}, "dipole_e_Å": 0.17}, {"state": "the path's end", "is": "a minimum", "energy_eV": -0.36, "lengths_Å": {"Si125–O98": 1.63, "Si112–Cl128": 2.09, "Si112–O98": 5.23, "Si125–Cl128": 3.9}, "bonded_neighbours_Å": {"O98": "Si74 1.62, Si125 1.63", "Si112": "C121 1.86, C113 1.86, C117 1.86, Cl128 2.09", "Si125": "H127 1.47, H126 1.48, O98 1.63, O105 1.66", "Cl128": "Si112 2.09"}, "bader_charges_e": {"O98": -1.69, "Si112": 2.95, "Si125": 3.1, "Cl128": -0.8}, "gap_eV": {"r²SCAN+rVV10": 6.11, "HSE06-D3(BJ)": 6.9}, "dipole_e_Å": 0.29, "other_bonds_since_the_reactants": "O105–Si125 and H109–Cl129 formed, and O105–H109 and Si125–Cl129 parted"}, {"state": "the surface after the step", "is": "a minimum", "lengths_Å": {"Si125–O98": 1.63}, "stiff_vibrations_per_cm": [2245, 2289, 2763], "bonded_neighbours_Å": {"O98": "Si74 1.62, Si125 1.63", "Si125": "H127 1.47, H126 1.48, O98 1.63, O105 1.65"}, "bader_charges_e": {"O98": -1.69, "Si125": 3.1}, "gap_eV": {"r²SCAN+rVV10": 6.51, "HSE06-D3(BJ)": 7.42}, "band_edges_from_the_vacuum_eV": {"r²SCAN+rVV10": {"highest_filled": -8.0, "lowest_empty": -1.49}, "HSE06-D3(BJ)": {"highest_filled": -8.7, "lowest_empty": -1.29}}, "dipole_e_Å": -0.03, "other_bonds_since_the_reactants": "O105–Si125 and H109–Cl129 formed, and O105–H109 and Si125–Cl129 parted"}, {"state": "the leaving gas", "is": "a molecule of SiC₃H₉Cl", "lengths_Å": {"Si112–Cl128": 2.08}, "bonded_neighbours_Å": {"Si112": "C117 1.86, C121 1.86, C113 1.86, Cl128 2.08", "Cl128": "Si112 2.08"}, "bader_charges_e": {"Si112": 2.96, "Cl128": -0.81}, "homo_lumo_gap_eV": {"r²SCAN+rVV10": 7.09, "HSE06-D3(BJ)": 7.35}}]}, "structures": {"about": "Positions in Å of the reacting groups and the atoms that hold them, with the vacuum along +z. The slab is periodic in its plane, so two bonded atoms may be printed a cell apart. The minima and saddles are r²SCAN+rVV10's.", "the path's start": "Si74 1.19 10.61 12.37; O98 1.25 11.25 13.84; O105 1.23 14.77 14.26; H109 1.19 13.80 14.29; Si112 1.01 10.66 15.39; C113 0.68 12.16 16.44; H114 0.45 11.88 17.47; H115 1.54 12.83 16.46; H116 -0.18 12.72 16.06; C117 -0.45 9.51 15.37; H118 -1.37 10.01 15.06; H119 -0.61 9.09 16.37; H120 -0.28 8.67 14.69; C121 2.55 9.77 15.95; H122 2.85 9.01 15.22; H123 2.37 9.26 16.90; H124 3.38 10.47 16.09; Si125 0.42 16.15 16.72; H126 -0.63 15.21 16.28; H127 1.77 15.61 16.83; Cl128 -0.13 16.84 18.57; Cl129 0.42 17.76 15.44", "the saddle": "Si74 1.14 10.53 12.55; O98 1.11 10.90 14.15; O105 1.44 15.10 14.40; H109 0.63 15.01 14.94; Si112 0.85 9.31 16.00; C113 0.69 9.72 17.81; H114 1.31 9.00 18.36; H115 1.08 10.71 18.03; H116 -0.33 9.66 18.17; C117 -0.28 8.00 15.36; H118 -1.19 7.98 15.95; H119 0.21 7.03 15.40; H120 -0.55 8.20 14.32; C121 2.65 9.12 15.66; H122 2.88 8.84 14.64; H123 3.02 8.33 16.33; H124 3.18 10.04 15.90; Si125 0.42 12.29 14.96; H126 0.14 13.05 13.75; H127 1.50 12.46 15.93; Cl128 -1.10 10.96 15.69; Cl129 -0.76 14.00 16.14", "the path's end": "Si74 1.16 10.72 12.31; O98 1.23 11.66 13.62; O105 1.14 14.40 14.06; H109 -0.02 15.47 15.18; Si112 -0.76 8.15 16.95; C113 -0.89 9.19 18.49; H114 -0.95 8.55 19.37; H115 -0.02 9.84 18.60; H116 -1.78 9.81 18.46; C117 -2.29 7.12 16.69; H118 -3.19 7.75 16.72; H119 -2.39 6.36 17.47; H120 -2.23 6.60 15.74; C121 0.79 7.14 16.92; H122 0.93 6.66 15.95; H123 0.77 6.36 17.69; H124 1.67 7.77 17.11; Si125 1.12 12.86 14.70; H126 -0.18 12.76 15.39; H127 2.26 12.76 15.63; Cl128 -0.66 9.46 15.33; Cl129 -0.58 16.26 16.04"}, "notes_on_the_results": {"doubts": ["On the surface after the step, a further molecule has come loose.", "By the path's end, O105–Si125 and H109–Cl129 formed, and O105–H109 and Si125–Cl129 parted too. The equation doesn't show that, and the energies include it."]}, "run_times": ["search for the lowest product with the learned potential PET-MAD and D3(BJ), 2 runs (129 to 134 atoms): 245 to 604 s each on 16 vCPUs (AMD EPYC, Intel Xeon).", "first guesses at the step's saddles with the learned potential PET-MAD and D3(BJ), 2 runs (129 to 134 atoms): 273 to 534 s each on 16 vCPUs (AMD EPYC, Intel Xeon).", "relaxations with a learned potential, and not DFT, 3 runs (115 to 129 atoms): 35 to 49 s each on one shared H100.", "checks of the proposed structures with the learned potential PET-MAD and D3(BJ), 3 runs (129 to 134 atoms): 56 to 413 s each on 8 vCPUs (AMD EPYC, Intel Xeon).", "r²SCAN+rVV10 relaxation in our DFT code, with the learned potential PET-MAD choosing the steps, 12 runs (112 to 129 atoms): 32 to 98 s each on 16 vCPUs (AMD EPYC).", "r²SCAN+rVV10 single point in our DFT code, with a search for lower electronic states, 15 runs (112 to 129 atoms): 43 to 90 s each on 16 vCPUs (AMD EPYC, Intel Xeon).", "r²SCAN+rVV10 relaxation of a molecule in our DFT code, with the learned potential PET-MAD choosing the steps, 3 runs (5 to 22 atoms): 17 to 44 s each on 8 vCPUs (AMD EPYC, Intel Xeon).", "r²SCAN+rVV10 single point of a molecule in our DFT code, with a search for lower electronic states, 3 runs (5 to 22 atoms): 23 to 62 s each on 8 vCPUs (AMD EPYC, Intel Xeon).", "search for the step's paths with the learned potential PET-MAD and D3(BJ) (129 atoms): 7,641 s on 16 vCPUs (AMD EPYC).", "searches for saddles and their ends with a learned potential, and not DFT, 3 runs (129 atoms): 19 to 493 s each on one shared H100.", "turning groups about their bonds, with no energies: 2 s on 4 vCPUs (Intel Xeon).", "r²SCAN+rVV10 search for saddles and their ends in our DFT code, with the learned potential PET-MAD choosing the steps (129 atoms): 967 s on 16 vCPUs (AMD EPYC).", "rev-vdW-DF2 single point in our DFT code, with a search for lower electronic states, 2 runs (115 to 124 atoms): 33 to 80 s each on 16 vCPUs (AMD EPYC).", "RPBE single point in our DFT code, with a search for lower electronic states, 2 runs (115 to 124 atoms): 25 to 28 s each on 16 vCPUs (AMD EPYC).", "HSE06-D3(BJ) single point in our DFT code, with a search for lower electronic states, 2 runs (115 to 124 atoms): 14 to 18 s each on one H200.", "ωB97M-V single point in our DFT code, with a search for lower electronic states, 2 runs (115 to 124 atoms): 23 to 26 s each on one H200.", "rev-vdW-DF2 single point of a molecule in our DFT code, with a search for lower electronic states, 2 runs (5 to 14 atoms): 14 to 47 s each on 8 vCPUs (AMD EPYC, Intel Xeon).", "RPBE single point of a molecule in our DFT code, with a search for lower electronic states, 2 runs (5 to 14 atoms): 8 to 11 s each on 8 vCPUs (AMD EPYC).", "HSE06-D3(BJ) single point of a molecule in our DFT code, with a search for lower electronic states, 2 runs (5 to 14 atoms): 29 to 56 s each on 8 vCPUs (AMD EPYC, Intel Xeon).", "ωB97M-V single point of a molecule in our DFT code, with a search for lower electronic states, 2 runs (5 to 14 atoms): 46 to 67 s each on 8 vCPUs (AMD EPYC).", "rev-vdW-DF2 single points on 4 structures in our DFT code, with a search for lower electronic states (129 atoms): 134 s on 16 vCPUs (AMD EPYC).", "RPBE single points on 4 structures in our DFT code, with a search for lower electronic states (129 atoms): 94 s on 16 vCPUs (AMD EPYC).", "HSE06-D3(BJ) single points on 4 structures in our DFT code, with a search for lower electronic states (129 atoms): 48 s on one H200.", "ωB97M-V single points on 4 structures in our DFT code, with a search for lower electronic states (129 atoms): 119 s on one H200.", "r²SCAN+rVV10 force constants by finite differences in our DFT code, 5 runs (115 to 129 atoms): 591 to 2,032 s each on 16 vCPUs (AMD EPYC, Intel Xeon).", "r²SCAN+rVV10 force constants by finite differences in our DFT code, 2 runs (5 to 14 atoms): 102 to 303 s each on 8 vCPUs (AMD EPYC).", "single points of a molecule or a capped cluster in HSE06-D3(BJ), ωB97M-V, r²SCAN+rVV10, in a triple-zeta basis, in our DFT code, 7 runs (5 to 29 atoms): 5 to 78 s each on 8 vCPUs (AMD EPYC, Intel Xeon).", "CCSD(T) of a molecule or a capped cluster in a triple-zeta basis, with MP2 in a quadruple-zeta one, in our DFT code, 2 runs (15 to 24 atoms): 33 to 107 s each on 16 vCPUs (AMD EPYC).", "CCSD(T) of a molecule or a capped cluster in a triple-zeta basis, with MP2 in a quadruple-zeta one, in our DFT code, 2 runs (5 to 14 atoms): 10 to 104 s each on 8 vCPUs (AMD EPYC, Intel Xeon).", "CCSD(T) of a molecule or a capped cluster in a triple-zeta basis, with MP2 in a quadruple-zeta one, in our DFT code, 3 runs (29 atoms): 117 to 132 s each on 32 vCPUs (AMD EPYC)."]}